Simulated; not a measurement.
{"formula": "AgHg2GaF8", "space_group": "C2/m", "property": "Bader charges", "method": {"name": "r²SCAN, with Bader's analysis of the density", "program": "our DFT code", "known_error": "In our tests on over 100 crystals, our DFT code's and VASP's mean charges of an element differed by 0.01 e in the median, and by about 0.3 e at most, in perchlorates, where our DFT code's match a calculation with all the electrons."}, "notes": ["Sites are numbered by element in the order of the structure's list, and are given only where an element's atoms differ by 0.05 e or more.", "A Bader charge is not an oxidation state: in a salt it's usually smaller, and in an alloy it also counts how the atoms share the space.", "Our own script averages the atoms' charges, and gives any maximum of the density on a bond between two like atoms of a non-metal or metalloid to those atoms.", "The values leave out spin–orbit coupling.", "The remaining notes are on the crystal's structure and ground state.", "r²SCAN puts Cu's and Ag's filled d levels too high, so such a compound's gap is typically 1 to 2 eV too narrow, and can close."], "values": {"mean_charges_e": {"Ag": 0.82, "Hg": 1.36, "Ga": 2.2, "F": -0.72}, "charges_of_unlike_sites_e": {"F1": -0.71, "F2": -0.68, "F3": -0.74}, "mean_basin_volumes_Å3": {"Ag": 20.8, "Hg": 18.7, "Ga": 6.5, "F": 14.0}}, "structure": {"cell": {"a": 7.073, "b": 7.04, "c": 7.135, "beta": 94.97}, "sites": [["Ag", "2a", 0, 0, 0], ["Hg", "4i", 0.4519, 0, 0.745], ["Ga", "2c", 0, 0, 0.5], ["F", "4i", 0.2713, 0, 0.4784], ["F", "4i", 0.3169, 0, 0.0254], ["F", "8j", 0.0365, 0.1823, 0.6925]], "relaxed_in": "r²SCAN", "starting_structure": "a calculated one from the Alexandria database"}, "ground_state": {"method": "r²SCAN", "program": "our DFT code", "energy_above_hull_meV_per_atom": 44, "magnetic_order": "none"}, "run_times": {"this_property": ["Our DFT code, r²SCAN single point with Bader charges (12 atoms, 256 k-points): 44 s on 4 vCPUs (Intel Xeon)."]}}